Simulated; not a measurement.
{"material": "amorphous SiO₂/largely crystalline HfO₂ with an oxide layer of 75% Y and 25% W", "family": "dipole layers between amorphous silica and largely crystalline hafnia", "design": {"dopant": "Y", "codopant": "W", "share": 25}, "added_cations_1e14_per_cm2": {"W": 1.81, "Y": 5.44}, "method": "Learned potentials made this structure. NEP89 quenched the two films, and PET-MAD relaxed them, and then, with every mass set to 25 u, melted the middle of the stack at 5000 K, held it at 3200 K for 4.5 ps, cooled it to 1400 K in 9 ps and then to 100 K, and relaxed it. r²SCAN at 500 eV (PAW, Γ point, dipole correction) then relaxed it for up to 12 steps, towards 0.12 eV/Å. Atoms tagged 0 stayed where the potentials put them, and those tagged 2 moved as one body. The undoped stacks' and crystalline oxides' values were calculated beforehand in the DFT code, with the same PAW files. A threshold shift is the vacuum step of a blank, which is the same stack with a layer of HfO₂, less this stack's.", "check_against_measurements": "This method missed its check: for six elements, differences between mean shifts were 0.32 V off, where 0.25 was allowed and predicting no change gives 0.44. That supports a large change's direction, and not its size. The other quantities are unchecked. No measured shift was compared for W. Measured with Y alone, in other stacks: −0.14 V for 0.1 nm of its oxide, and −0.22 V for 0.7 nm (Zheng et al., IEEE Transactions on Electron Devices, 2022).", "limits": "There is no silicon channel, gate metal or fixed charge, and the layer was put at the interface by hand. The potentials have no explicit long-range electrostatics. PET-MAD's energies favour large dipoles more than r²SCAN's do, so it probably exaggerates differences between layers. The slab's free faces can set its gap. The melt's height is fixed by an assumed volume for each oxide, which the added thickness mostly repeats.", "note": "This is one small glass. Its step scatters from glass to glass by 0.6 to 1.2 V, depending on the layer, so only the mean of many is a prediction. A state's shares are as the DFT code divides it among the atoms, and another division would give other shares.", "zero_of_the_shifts": "The blank only adds HfO₂ to HfO₂, which should shift nothing, yet its vacuum step lies 0.26 ± 0.05 V from that of the stack with no layer, for an unknown cause. So the zero of these shifts is unsure by about that much, and those from the blank were mostly more negative than the measured ones.", "threshold_shift_of_all_cells_V": {"mean": -0.401, "standard_error": 0.072, "cells": 128, "mean_from_the_stack_with_no_layer": -0.137}, "r2SCAN": {"vacuum_step_hafnia_less_silica_eV": -1.512, "slab_gap_eV": 3.21, "highest_filled_state_shares": {"Si": 0.02, "O": 0.95, "Hf": 0.01, "Y": 0.02, "W": 0.0}, "lowest_empty_state_shares": {"Si": 0.0, "O": 0.4, "Hf": 0.02, "Y": 0.03, "W": 0.55}, "threshold_shift_V": -0.182, "largest_force_left_eV_per_angstrom": 0.048, "dopants": {"W": {"effective_coordination_number": 4.94, "oxygen_bond_angstrom": 1.87, "share_of_its_oxygens_on_Si": 0.0, "share_of_its_oxygens_on_Hf": 0.56}, "Y": {"effective_coordination_number": 4.66, "oxygen_bond_angstrom": 2.222, "share_of_its_oxygens_on_Si": 0.48, "share_of_its_oxygens_on_Hf": 0.4}}, "Si_O_Si_bridges": 42, "oxygens_on_one_Si": 12, "O_O_bonds": 0}, "structure_from_the_learned_potentials": {"cell_angstrom": [10.5, 10.5, 30.0], "elements": "Si O O O O O Si O O O O O Si Si O Si O O O Si O O O Si O Si Si Si O O Si Si O Si Si Si O O O Si Si O Si O O Si O O O O O Si O Si O O O O Si O Si O Si O O O O O O O O O O O O O O O Hf Hf O O O O O Hf Hf Hf Hf O O O O O O O Hf O Hf Hf O Hf O Hf Hf O O O O O Hf O O O O O O Hf O O O Hf O O Hf Hf O Hf O O Hf O Hf Hf O Hf O O O O O O Hf Hf Y O O Y O O Y O O O O O O Y O O O W Y O O W Y", "tags": "11011111001111111000010010000111011000100000100000101010101000101110011111122212122121211121221121222221222111211212211212111112221221221112221111111111111111111111111", "positions_angstrom": [[10.345, 3.172, 11.383], [8.075, 4.599, 15.304], [5.498, 1.942, 7.941], [5.246, 8.889, 14.28], [9.561, 2.605, 12.692], [3.635, 7.681, 10.247], [2.506, 6.721, 9.597], [3.676, 4.295, 12.481], [8.62, 5.064, 6.842], [3.021, 6.167, 8.148], [2.221, 0.197, 12.077], [1.25, 5.471, 13.073], [4.987, 8.37, 10.811], [4.151, 3.059, 13.47], [2.083, 7.699, 14.155], [9.197, 8.144, 12.679], [9.163, 7.079, 11.457], [2.45, 4.68, 5.939], [6.457, 4.384, 8.171], [3.416, 8.642, 6.403], [3.221, 0.674, 7.581], [8.221, 5.91, 9.366], [1.993, 8.897, 7.199], [6.089, 3.212, 7.119], [7.711, 8.535, 13.194], [8.752, 9.887, 7.464], [2.376, 6.126, 6.633], [6.188, 8.374, 7.954], [5.011, 3.895, 6.116], [3.724, 1.468, 10.022], [0.907, 6.612, 14.181], [3.617, 0.719, 11.451], [9.232, 0.253, 6.164], [8.64, 5.648, 10.902], [6.917, 5.642, 15.811], [0.744, 7.982, 7.725], [3.233, 3.182, 7.934], [9.786, 8.64, 7.636], [1.136, 7.553, 9.259], [7.53, 5.58, 7.958], [8.826, 3.444, 6.743], [0.48, 1.343, 7.782], [0.002, 1.269, 6.222], [3.533, 9.895, 5.372], [9.964, 7.404, 13.941], [3.462, 3.5, 6.335], [7.404, 2.807, 6.272], [4.726, 8.61, 7.336], [8.807, 0.345, 8.783], [3.287, 2.171, 5.428], [9.987, 9.477, 12.298], [3.953, 1.818, 8.483], [1.427, 3.255, 11.756], [2.821, 0.724, 5.975], [2.248, 5.52, 10.626], [9.991, 2.781, 5.815], [4.262, 1.668, 12.578], [9.069, 2.975, 8.285], [6.268, 7.887, 13.567], [6.768, 6.92, 7.536], [9.789, 1.638, 8.842], [0.836, 6.633, 6.795], [2.189, 4.691, 12.01], [7.237, 9.408, 7.29], [4.511, 9.823, 11.445], [10.281, 1.905, 10.345], [9.896, 4.582, 10.794], [3.229, 7.18, 5.722], [1.272, 0.677, 5.461], [6.586, 6.598, 14.505], [3.114, 2.98, 14.695], [6.037, 8.545, 9.578], [1.077, 5.461, 20.629], [9.044, 5.355, 20.821], [1.348, 0.209, 18.848], [10.133, 5.414, 24.578], [2.076, 5.42, 24.618], [7.644, 3.672, 22.81], [2.603, 1.907, 19.374], [0.928, 0.165, 24.198], [6.596, 0.254, 18.983], [10.171, 3.664, 22.621], [2.077, 8.914, 24.618], [2.471, 4.937, 17.164], [4.878, 5.426, 24.56], [10.468, 0.194, 20.529], [3.509, 8.919, 23.083], [10.468, 3.65, 20.509], [2.494, 5.492, 19.09], [3.77, 8.902, 20.968], [4.879, 1.926, 24.561], [9.005, 9.077, 20.952], [10.17, 7.166, 22.622], [4.919, 7.171, 22.601], [1.252, 7.268, 18.797], [9.209, 3.4, 18.931], [8.761, 5.422, 23.106], [9.932, 5.458, 17.936], [8.761, 1.922, 23.105], [0.929, 7.167, 24.2], [7.646, 7.174, 22.81], [6.169, 0.174, 24.193], [4.878, 8.924, 24.557], [2.564, 8.913, 19.251], [0.93, 3.666, 24.2], [2.39, 0.166, 22.8], [4.918, 3.669, 22.605], [3.956, 3.563, 18.922], [8.881, 7.379, 19.071], [3.821, 5.365, 20.893], [6.171, 3.673, 24.193], [2.677, 1.722, 17.188], [2.701, 9.346, 17.099], [7.318, 5.424, 24.622], [6.724, 3.649, 18.848], [2.393, 3.669, 22.803], [10.134, 8.922, 24.577], [7.883, 9.162, 19.202], [6.28, 8.728, 20.372], [2.08, 1.916, 24.618], [8.164, 9.258, 17.049], [6.171, 7.174, 24.19], [6.362, 5.681, 20.17], [3.792, 7.184, 18.977], [5.049, 7.131, 20.537], [8.095, 5.241, 18.892], [1.361, 3.568, 18.972], [3.51, 1.919, 23.086], [7.321, 1.925, 24.628], [7.642, 0.176, 22.811], [5.294, 3.77, 20.407], [7.318, 8.925, 24.624], [3.509, 5.421, 23.085], [5.218, 0.19, 20.502], [2.39, 7.169, 22.798], [8.76, 8.925, 23.104], [1.052, 8.922, 20.679], [6.308, 1.997, 20.745], [3.832, 1.954, 20.982], [4.917, 0.172, 22.604], [10.138, 1.916, 24.574], [10.169, 0.162, 22.619], [10.415, 7.154, 20.448], [7.764, 1.939, 19.277], [3.27, 9.334, 13.762], [7.908, 1.61, 17.075], [7.615, 6.396, 17.103], [7.634, 3.639, 13.484], [9.035, 1.88, 20.976], [9.056, 0.432, 14.771], [4.083, 3.621, 16.55], [9.184, 0.262, 18.93], [3.82, 0.17, 19.135], [1.803, 0.226, 14.87], [0.111, 9.564, 16.753], [1.105, 1.881, 20.805], [5.566, 5.022, 16.366], [0.48, 4.007, 16.866], [5.636, 3.252, 14.035], [0.094, 1.546, 16.72], [7.57, 4.966, 11.86], [9.034, 0.341, 16.532], [0.26, 0.677, 13.112], [5.572, 7.544, 12.075], [0.528, 5.917, 15.591], [1.665, 0.242, 16.693], [9.743, 7.303, 16.841]]}, "structure_after_r2SCAN": {"cell_angstrom": [10.5, 10.5, 30.0], "elements": "Si O O O O O Si O O O O O Si Si O Si O O O Si O O O Si O Si Si Si O O Si Si O Si Si Si O O O Si Si O Si O O Si O O O O O Si O Si O O O O Si O Si O Si O O O O O O O O O O O O O O O Hf Hf O O O O O Hf Hf Hf Hf O O O O O O O Hf O Hf Hf O Hf O Hf Hf O O O O O Hf O O O O O O Hf O O O Hf O O Hf Hf O Hf O O Hf O Hf Hf O Hf O O O O O O Hf Hf Y O O Y O O Y O O O O O O Y O O O W Y O O W Y", "tags": "11011111001111111000010010000111011000100000100000101010101000101110011111122212122121211121221121222221222111211212211212111112221221221112221111111111111111111111111", "positions_angstrom": [[10.408, 3.225, 11.329], [8.258, 4.625, 15.129], [5.498, 1.942, 7.941], [5.478, 8.991, 14.251], [9.638, 2.675, 12.644], [3.678, 7.724, 10.252], [2.546, 6.772, 9.58], [3.801, 4.289, 12.306], [8.62, 5.064, 6.842], [3.021, 6.167, 8.148], [2.361, 0.151, 12.013], [1.388, 5.53, 12.949], [5.049, 8.393, 10.803], [4.17, 3.131, 13.415], [2.263, 7.791, 13.98], [9.332, 8.229, 12.529], [9.232, 7.079, 11.397], [2.45, 4.68, 5.939], [6.457, 4.384, 8.171], [3.416, 8.642, 6.403], [3.221, 0.674, 7.581], [8.231, 5.914, 9.352], [1.993, 8.897, 7.199], [6.089, 3.212, 7.119], [7.858, 8.681, 13.027], [8.752, 9.887, 7.464], [2.376, 6.126, 6.633], [6.188, 8.374, 7.954], [5.011, 3.895, 6.116], [3.79, 1.516, 10.035], [1.074, 6.718, 14.002], [3.736, 0.734, 11.44], [9.232, 0.253, 6.164], [8.71, 5.65, 10.862], [7.263, 5.798, 15.678], [0.744, 7.982, 7.725], [3.233, 3.182, 7.934], [9.786, 8.64, 7.636], [1.164, 7.585, 9.262], [7.53, 5.58, 7.958], [8.826, 3.444, 6.743], [0.48, 1.343, 7.782], [0.002, 1.269, 6.222], [3.533, 9.895, 5.372], [10.148, 7.536, 13.79], [3.462, 3.5, 6.335], [7.404, 2.807, 6.272], [4.726, 8.61, 7.336], [8.807, 0.345, 8.783], [3.287, 2.171, 5.428], [10.112, 9.536, 12.06], [3.953, 1.818, 8.483], [1.499, 3.268, 11.693], [2.821, 0.724, 5.975], [2.32, 5.518, 10.537], [9.991, 2.781, 5.815], [4.328, 1.687, 12.614], [9.069, 2.975, 8.285], [6.46, 7.995, 13.482], [6.768, 6.92, 7.536], [9.789, 1.638, 8.842], [0.836, 6.633, 6.795], [2.292, 4.696, 11.907], [7.237, 9.408, 7.29], [4.68, 9.881, 11.416], [10.317, 1.918, 10.334], [9.989, 4.62, 10.703], [3.229, 7.18, 5.722], [1.272, 0.677, 5.461], [6.882, 6.712, 14.37], [3.084, 3.239, 14.584], [6.084, 8.546, 9.567], [1.55, 5.752, 20.394], [9.515, 5.608, 20.615], [1.782, 0.476, 18.619], [10.628, 5.692, 24.341], [2.571, 5.698, 24.38], [8.139, 3.95, 22.572], [3.061, 2.182, 19.142], [1.423, 0.442, 23.961], [7.049, 0.516, 18.804], [10.665, 3.942, 22.384], [2.572, 9.192, 24.38], [2.852, 5.22, 16.929], [5.372, 5.704, 24.322], [10.928, 0.464, 20.29], [4.003, 9.197, 22.846], [10.932, 3.924, 20.268], [2.923, 5.792, 18.821], [4.226, 9.18, 20.724], [5.374, 2.203, 24.324], [9.478, 9.359, 20.725], [10.665, 7.444, 22.384], [5.414, 7.449, 22.364], [1.685, 7.579, 18.53], [9.68, 3.633, 18.67], [9.256, 5.7, 22.868], [10.47, 5.737, 17.886], [9.255, 2.2, 22.868], [1.423, 7.445, 23.963], [8.141, 7.452, 22.573], [6.664, 0.452, 23.956], [5.372, 9.201, 24.32], [3.022, 9.19, 19.004], [1.424, 3.944, 23.963], [2.885, 0.444, 22.562], [5.412, 3.947, 22.368], [4.418, 3.797, 18.654], [9.288, 7.632, 18.883], [4.285, 5.633, 20.645], [6.665, 3.951, 23.955], [3.051, 1.987, 16.964], [3.124, 9.627, 16.805], [7.812, 5.702, 24.385], [7.194, 3.918, 18.659], [2.887, 3.947, 22.566], [10.628, 9.2, 24.34], [8.315, 9.415, 19.022], [6.717, 8.985, 20.16], [2.574, 2.193, 24.38], [8.534, 9.466, 16.898], [6.665, 7.452, 23.953], [6.821, 5.97, 19.931], [4.231, 7.469, 18.731], [5.49, 7.391, 20.299], [8.555, 5.497, 18.695], [1.836, 3.839, 18.769], [4.004, 2.196, 22.848], [7.815, 2.203, 24.39], [8.137, 0.453, 22.574], [5.738, 4.035, 20.154], [7.812, 9.203, 24.386], [4.003, 5.699, 22.848], [5.658, 0.46, 20.27], [2.884, 7.447, 22.561], [9.255, 9.202, 22.867], [1.52, 9.19, 20.439], [6.762, 2.271, 20.529], [4.3, 2.231, 20.739], [5.412, 0.45, 22.367], [10.632, 2.194, 24.337], [10.663, 0.44, 22.381], [10.878, 7.412, 20.204], [8.21, 2.205, 19.068], [3.489, 9.428, 13.812], [8.256, 1.829, 16.871], [8.134, 6.536, 16.869], [7.683, 3.591, 13.43], [9.508, 2.16, 20.74], [9.378, 0.55, 14.623], [4.433, 3.875, 16.275], [9.619, 0.52, 18.695], [4.268, 0.44, 18.884], [2.028, 0.465, 14.682], [0.494, 9.795, 16.608], [1.57, 2.147, 20.574], [5.916, 5.307, 16.355], [0.874, 4.2, 16.708], [5.613, 3.346, 14.118], [0.436, 1.779, 16.54], [7.668, 4.921, 11.822], [9.394, 0.551, 16.389], [0.405, 0.723, 12.891], [5.663, 7.586, 12.062], [0.747, 6.05, 15.429], [2.019, 0.513, 16.501], [10.212, 7.55, 16.719]]}, "run_times": ["melt and quench of 2 cells with the learned potential PET-MAD, 64 runs (167 atoms): 2,083 to 6,681 s each on 4 vCPUs (AMD EPYC, Intel Xeon).", "r²SCAN relaxation, 128 runs (167 atoms): 107 to 625 s each on 16 vCPUs (AMD EPYC, Intel Xeon).", "HSE06 single point, 4 runs (167 atoms): 434 to 575 s each on 16 vCPUs (AMD EPYC)."]}